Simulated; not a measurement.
{"formula": "Gd2Ge2O7", "space_group": "P1", "property": "magnetic ordering temperature, exchange couplings and magnons", "method": {"name": "r²SCAN fit to collinear orders' energies, with a classical Monte Carlo", "program": "The DFT code and UppASD 6.0.2", "known_error": "Our tests had too few crystals with such spins to give its error."}, "notes": ["These values belong to the calculated collinear order, which may well not be the real one, and another order would have others.", "The couplings are from the energies of collinear orders, with the relaxed crystal held. 57 runs were made, in cells of up to 132 atoms. The k-meshes have 9 to 12 points.", "The model leaves out anisotropy, which can hold a collinear order against a small gain.", "The Curie–Weiss temperature is much rougher than an ordering temperature, and can have the wrong sign where couplings compete.", "A coupling's neighbours are the number of such pairs that an atom of its first site has, on average.", "With the same couplings, quantum spins S would have mean-field and Curie–Weiss temperatures (S + 1)/S times as large as these classical ones.", "The model leaves out the spins' dipolar energy, which matters where they order at a few kelvin.", "An element's sites are numbered as they come in the structure.", "The remaining notes are on the crystal's structure and ground state.", "A real form can lie above another if it is made at high pressure or temperature. DFT can also misrank two forms, as r²SCAN puts rutile above anatase, and hcp Co above bcc.", "The gap in r²SCAN is typically 20 to 30% too narrow, by our tests.", "r²SCAN can choose the wrong magnetic order, or give one to a crystal that really has none."], "caution": "Some of these results are doubtful; see the notes after them.", "structure": {"cell": {"a": 6.802, "b": 6.857, "c": 18.478, "alpha": 88.42, "beta": 86.06, "gamma": 88.29}, "sites": [["Gd", "1a", 0, 0, 0], ["Gd", "1a", 0.0278, 0.3352, 0.3215], ["Gd", "1a", 0.1232, 0.2577, 0.82], ["Gd", "1a", 0.3012, 0.747, 0.5108], ["Gd", "1a", 0.4002, 0.3529, 0.6492], ["Gd", "1a", 0.4252, 0.4373, 0.1736], ["Gd", "1a", 0.5026, 0.0149, 0.3044], ["Gd", "1a", 0.7008, 0.5254, 0.0013], ["Gd", "1a", 0.8078, 0.48, 0.498], ["Gd", "1a", 0.8226, 0.7859, 0.8211], ["Gd", "1a", 0.9034, 0.0915, 0.6496], ["Gd", "1a", 0.9176, 0.6962, 0.1696], ["Ge", "1a", 0.0221, 0.8426, 0.3565], ["Ge", "1a", 0.2059, 0.4997, 0.9944], ["Ge", "1a", 0.2726, 0.7466, 0.8515], ["Ge", "1a", 0.2874, 0.2406, 0.4919], ["Ge", "1a", 0.3975, 0.8859, 0.699], ["Ge", "1a", 0.4239, 0.899, 0.121], ["Ge", "1a", 0.5408, 0.5456, 0.332], ["Ge", "1a", 0.5506, 0.0375, 0.9693], ["Ge", "1a", 0.6178, 0.2855, 0.8274], ["Ge", "1a", 0.7013, 0.9842, 0.4698], ["Ge", "1a", 0.8945, 0.2271, 0.1683], ["Ge", "1a", 0.9298, 0.5551, 0.6562], ["O", "1a", 0.0061, 0.6707, 0.2906], ["O", "1a", 0.0143, 0.6579, 0.0283], ["O", "1a", 0.0472, 0.5869, 0.5706], ["O", "1a", 0.0268, 0.7619, 0.4459], ["O", "1a", 0.0653, 0.37, 0.6999], ["O", "1a", 0.0867, 0.313, 0.9545], ["O", "1a", 0.102, 0.5951, 0.8197], ["O", "1a", 0.106, 0.3379, 0.4398], ["O", "1a", 0.0875, 0.3796, 0.1907], ["O", "1a", 0.1087, 0.9391, 0.88], ["O", "1a", 0.1699, 0.0299, 0.3219], ["O", "1a", 0.1814, 0.0171, 0.7271], ["O", "1a", 0.2099, 0.1035, 0.5705], ["O", "1a", 0.2568, 0.7288, 0.1549], ["O", "1a", 0.3475, 0.9836, 0.0307], ["O", "1a", 0.3651, 0.6337, 0.9298], ["O", "1a", 0.3614, 0.6923, 0.6446], ["O", "1a", 0.3923, 0.3588, 0.301], ["O", "1a", 0.4114, 0.7258, 0.3809], ["O", "1a", 0.3908, 0.4289, 0.05], ["O", "1a", 0.4332, 0.3574, 0.7719], ["O", "1a", 0.4356, 0.426, 0.5216], ["O", "1a", 0.4571, 0.1515, 0.8916], ["O", "1a", 0.4752, 0.8029, 0.7902], ["O", "1a", 0.454, 0.0886, 0.1786], ["O", "1a", 0.4527, 0.0726, 0.4444], ["O", "1a", 0.5665, 0.0555, 0.6652], ["O", "1a", 0.6102, 0.6722, 0.2482], ["O", "1a", 0.6373, 0.7681, 0.5136], ["O", "1a", 0.642, 0.7704, 0.0933], ["O", "1a", 0.7201, 0.1893, 1.0015], ["O", "1a", 0.7314, 0.4396, 0.3803], ["O", "1a", 0.7143, 0.8452, 0.9411], ["O", "1a", 0.7346, 0.4094, 0.6327], ["O", "1a", 0.7359, 0.4724, 0.8675], ["O", "1a", 0.7565, 0.4101, 0.1237], ["O", "1a", 0.7873, 0.1763, 0.2544], ["O", "1a", 0.785, 0.9778, 0.3761], ["O", "1a", 0.8031, 0.142, 0.526], ["O", "1a", 0.8081, 0.1265, 0.7935], ["O", "1a", 0.8566, 0.7692, 0.6984], ["O", "1a", 0.9711, 0.0193, 0.1221]], "relaxed_in": "r²SCAN", "starting_structure": "a measured one from the Crystallography Open Database"}, "values": {"curie_temperature_K": null, "mean_field_temperature_K": null, "curie_weiss_temperature_K": -4.8, "model_keeps_the_order": false, "magnon_bandwidth_meV": null, "mean_spins_with_what_they_induce_μB": {"Gd1": 7.0, "Gd2": 7.0, "Gd3": 7.0, "Gd4": 7.0, "Gd5": 7.0, "Gd6": 7.0, "Gd7": 7.0, "Gd8": 7.0, "Gd9": 7.0, "Gd10": 7.0, "Gd11": 7.0, "Gd12": 7.0}, "chief_couplings": [{"pair": "Gd3–Gd5", "distance_Å": 3.62, "neighbours": 1, "spins": "opposed", "J_meV": -0.58}, {"pair": "Gd6–Gd8", "distance_Å": 3.63, "neighbours": 1, "spins": "opposed", "J_meV": -0.58}, {"pair": "Gd2–Gd9", "distance_Å": 3.64, "neighbours": 1, "spins": "opposed", "J_meV": -0.78}, {"pair": "Gd1–Gd12", "distance_Å": 3.73, "neighbours": 1, "spins": "opposed", "J_meV": -0.44}, {"pair": "Gd4–Gd5", "distance_Å": 3.75, "neighbours": 1, "spins": "parallel", "J_meV": -0.44}, {"pair": "Gd8–Gd12", "distance_Å": 3.76, "neighbours": 1, "spins": "parallel", "J_meV": -0.09}, {"pair": "Gd6–Gd7", "distance_Å": 3.77, "neighbours": 1, "spins": "opposed", "J_meV": -0.42}, {"pair": "Gd10–Gd11", "distance_Å": 3.77, "neighbours": 1, "spins": "opposed", "J_meV": -0.41}, {"pair": "Gd2–Gd6", "distance_Å": 3.78, "neighbours": 1, "spins": "parallel", "J_meV": -0.41}, {"pair": "Gd1–Gd3", "distance_Å": 3.78, "neighbours": 1, "spins": "opposed", "J_meV": -0.41}, {"pair": "Gd8–Gd10", "distance_Å": 3.79, "neighbours": 1, "spins": "opposed", "J_meV": -0.41}, {"pair": "Gd2–Gd12", "distance_Å": 3.79, "neighbours": 1, "spins": "opposed", "J_meV": -0.27}, {"pair": "Gd5–Gd11", "distance_Å": 3.82, "neighbours": 1, "spins": "opposed", "J_meV": -0.32}, {"pair": "Gd5–Gd11", "distance_Å": 3.87, "neighbours": 1, "spins": "opposed", "J_meV": -0.16}, {"pair": "Gd6–Gd12", "distance_Å": 3.84, "neighbours": 2, "spins": "opposed", "J_meV": -0.21}, {"pair": "Gd4–Gd9", "distance_Å": 3.85, "neighbours": 1, "spins": "opposed", "J_meV": -0.27}, {"pair": "Gd4–Gd9", "distance_Å": 3.9, "neighbours": 1, "spins": "opposed", "J_meV": 0.06}, {"pair": "Gd2–Gd7", "distance_Å": 3.85, "neighbours": 1, "spins": "opposed", "J_meV": -0.3}, {"pair": "Gd2–Gd7", "distance_Å": 4.28, "neighbours": 1, "spins": "opposed", "J_meV": 0.07}, {"pair": "Gd3–Gd10", "distance_Å": 3.88, "neighbours": 1, "spins": "opposed", "J_meV": -0.15}, {"pair": "Gd3–Gd10", "distance_Å": 4.11, "neighbours": 1, "spins": "opposed", "J_meV": -0.03}, {"pair": "Gd9–Gd11", "distance_Å": 3.89, "neighbours": 1, "spins": "parallel", "J_meV": -0.13}, {"pair": "Gd1–Gd8", "distance_Å": 3.89, "neighbours": 1, "spins": "opposed", "J_meV": -0.13}, {"pair": "Gd1–Gd8", "distance_Å": 4.08, "neighbours": 1, "spins": "opposed", "J_meV": -0.04}, {"pair": "Gd5–Gd9", "distance_Å": 3.9, "neighbours": 1, "spins": "opposed", "J_meV": -0.24}, {"pair": "Gd1–Gd10", "distance_Å": 3.93, "neighbours": 1, "spins": "parallel", "J_meV": -0.17}, {"pair": "Gd7–Gd12", "distance_Å": 4.23, "neighbours": 1, "spins": "parallel", "J_meV": -0.03}, {"pair": "Gd4–Gd7", "distance_Å": 4.34, "neighbours": 1, "spins": "opposed", "J_meV": 0.06}, {"pair": "Gd3–Gd8", "distance_Å": 4.64, "neighbours": 1, "spins": "parallel", "J_meV": 0.04}]}, "ground_state": {"method": "r²SCAN", "program": "dft", "energy_above_hull_meV_per_atom": 8, "magnetic_order": "ferrimagnetic", "kind_of_order_is_decided_in_this_method": false}, "notes_on_the_results": {"notes": ["They are fitted to E = −Σ J e·e over pairs of unit vectors, so a positive J favours parallel spins. There are 34 couplings, out to 5.0 Å, which take in those of longer bonds. Of the couplings, 4 are too small to tell from none, and taken as none. The fit misses the energies by 0.01 meV per spin, where those energies span 1.0 meV per spin.", "All of one atom's couplings add up to: Gd1 +0.86, Gd2 +0.87, Gd3 +1.22, Gd4 −0.29, Gd5 +0.87, Gd6 +1.00, Gd7 +0.56, Gd8 +1.12, Gd9 +1.10, Gd10 +0.82, Gd11 +0.76, Gd12 +1.00 meV. In such a sum each counts as positive where it favours this order. In the model, parallel spins lie 1.0 meV per spin above this order, with the structure held.", "Cooled in UppASD, the model ends in a spiral or canted state, 0.08 meV per spin below this order. That gain is 16.3% of the cooled state's energy. In that state the Gd4–Gd5 pairs at 3.75 Å that are parallel in this order have a mean cosine of −0.85, and the Gd2–Gd6 pairs at 3.78 Å that are parallel in this order have a mean cosine of −0.19.", "In a classical Monte Carlo (UppASD) the cooled state orders at 1.1 K, against 4.1 K in mean field. Since that state isn't the collinear order that was calculated, neither of its temperatures is given as a value.", "The remaining notes are on the crystal's structure and ground state.", "The crystal lies 8 meV per atom above another structure of this formula, one from OQMD in space group P4_12_12.", "The magnetic order is undecided, since the lowest states are too close to rank with confidence. Its opposed Gd moments are equal, as in an antiferromagnet, and it counts as ferrimagnetic only because no symmetry relates their sites."]}, "run_times": {"this_property": ["r²SCAN single point, 57 runs (spin-polarised): from 2.8 min (66 atoms, 12 k-points) to 31 min (132 atoms, 9 k-points) on 16 vCPUs, summing to 6.6 h.", "UppASD, classical Heisenberg Monte Carlo temperature scan with the model's ground state (12 spins and 30 couplings per cell, supercells of some thousands of spins): 28 s on 16 vCPUs (AMD EPYC).", "Together these used 105 vCPU-hours."]}}